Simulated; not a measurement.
{"formula": "BiInTeS2", "space_group": "P2_1/m", "property": "point defect", "of": {"defect": "Sn on Bi's site"}, "method": {"name": "HSE06 supercell at one k-point, with the atoms held where r²SCAN+rVV10 left them after a search in PBEsol, and corrected for its size", "program": "VASP 6.6.1, with our DFT code for the band gap and the permittivities, and pydefect 0.10.1 for the correction"}, "notes": ["Charges from +1 to −1 were calculated, in a supercell of 50 atoms whose images lie 11.0 Å apart. There, at one mean-value k-point, away from Γ, VASP relaxed nine defect structures with PBEsol, and then, with r²SCAN+rVV10, the best at each charge that the defect held. A relaxation stops, often at its first step in the second functional, once it is predicted to gain under 4 meV more in the first or 8 meV in the second, and that gain is counted. One that runs out of steps may have up to 50 meV left. The size correction (after Kumagai and Oba) uses a static permittivity of 20 to 109 by axis.", "Only the nearest neighbours are listed, so longer bonds may be left out.", "The remaining notes are on the crystal's structure and ground state.", "With spin–orbit coupling a gap in r²SCAN+rVV10 is usually too narrow, so it needn't be nearer the real one than the gap without."], "caution": "The crystal's structure or ground state is in some doubt; see the notes after the results.", "values": {"host_band_gap_eV": 1.61, "stable_charges": [1, -1], "further_charges_may_be_stable": true, "transition_levels": [{"charges": "+1/-1", "above_valence_band_eV": 0.75, "below_conduction_band_eV": 0.86}]}, "structure": {"cell": {"a": 6.748, "b": 5.321, "c": 7.947, "beta": 96.66}, "sites": [["Bi", "2e", 0.2416, 0.25, 0.4084], ["In", "2e", 0.1172, 0.25, 0.8619], ["Te", "2e", 0.4946, 0.25, 0.7628], ["S", "2e", 0.9015, 0.25, 0.5711], ["S", "2e", 0.9453, 0.25, 0.1215]], "relaxed_in": "r²SCAN+rVV10", "starting_structure": "a calculated one from the Alexandria database"}, "ground_state": {"method": "r²SCAN+rVV10", "program": "our DFT code", "energy_above_hull_meV_per_atom": 110, "magnetic_order": "none"}, "notes_on_the_results": {"notes": ["VASP then ran HSE06 on four of the defect's structures and on the perfect cell, with the atoms held. Those are the states that were stable in r²SCAN or might become so, and the hybrid hasn't tested any other charge. The valence-band top is the perfect cell's highest level, moved by r²SCAN's step from its k-point to the true top, and the gap of 1.6 eV is HSE06's by our DFT code. These values leave out spin–orbit coupling, which narrows the ground state's gap by 0.12 eV.", "As the Fermi level rises through the gap, the defect's charge goes from +1 to −1. (+1/−1) lies 0.75 eV above the valence-band top and 0.86 eV below the conduction-band bottom. It takes more than one electron at once, but there the charge 0 lies 0.09 eV higher, so near that a negative U isn't shown.", "Counting from the valence-band top, the study from r²SCAN+rVV10's energies, in the same gap, has (+1/−1) at 0.69 eV.", "At a charge of −1, it has 4 S at 2.79 to 2.88 Å and 3 Te at 3.25 to 3.55 Å, where Bi had 4 S at 2.76 to 2.85 Å and 3 Te at 3.12 to 3.56 Å. At a charge of +1, it has 4 S at 2.46 to 2.62 Å and 1 Te at 2.85 Å, where Bi had 4 S at 2.76 to 2.85 Å and 3 Te at 3.12 to 3.56 Å (of which 2 Te are now 4.14 Å away), and lies 0.7 Å off the site.", "The remaining notes are on the crystal's structure and ground state.", "Spin–orbit coupling narrows the gap in r²SCAN+rVV10 little, if at all. In our tests on such compounds of Pb, Bi or Po, that gap was typically 20 to 30% narrower than HSE06's, which may itself be too wide."], "on_the_method": {"known_error": "Twenty donors' levels were 0.13 eV from measured ones on average, but the eight deeper than 0.1 eV were 0.3 off and the worst 1.2."}}, "run_times": {"this_property": ["Our DFT code, r²SCAN single point, 2 runs (10 atoms): 6 s (36 k-points) and 17 s (150 k-points) on 4 vCPUs (AMD EPYC).", "Our DFT code, r²SCAN single point with band energies (10 atoms, 36 k-points, bands at 97 k-points): 9 s on 16 vCPUs (AMD EPYC).", "Our DFT code, r²SCAN single point with band energies, 4 runs (10 atoms): from 9 s (36 k-points, bands at 10 k-points) to 22 s (36 k-points, bands at 67 k-points) on 4 vCPUs, summing to 55 s.", "Our DFT code, HSE06 single point with band energies (10 atoms, 75 k-points, bands at 9 k-points): 6.4 min on 16 vCPUs (AMD EPYC).", "Our DFT code, r²SCAN DFPT Γ-point phonons, permittivity and Born charges with their ground state (10 atoms, 60 k-points, 280-point k-mesh for the density and further k-points of its own for the field's response): 98 s on 16 vCPUs (AMD EPYC).", "Our DFT code, r²SCAN DFPT Γ-point phonons with their ground state (10 atoms, 210 k-points): 56 s on 16 vCPUs (AMD EPYC).", "pydefect, finite-size charge corrections, 19 runs: 2 to 4 s each on 4 vCPUs (AMD EPYC), summing to 54 s.", "Its runs, timed or not, include those on the perfect crystal, and the semilocal search for the defect's structures."]}}